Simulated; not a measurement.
{"formula": "Mg4PdAg5", "space_group": "C2/m", "property": "relaxed structure and formation energy", "method": {"name": "r²SCAN", "program": "dft", "known_error": "On alloys and other crystals with few anions or none in our tests, it missed measured formation enthalpies by 0.05 eV per atom and volumes by 1.5% on average. Its competing phases and elements may have used any of our builds. Put on one zero, their energies agreed within 0.13 meV per atom in nine of ten, but about one magnetic run in fifty ended in another state."}, "notes": ["A learned potential took the relaxation's first steps, and DFT finished it. No distortion of lower symmetry was looked for, except any that an order of spins or orbitals brings, so the crystal may be unstable against one.", "The hull is built from a list of measured and predicted phases of these elements, in the same method. Most of those were relaxed by a learned potential and then loosely by DFT, which in a few left the potential's cell as it was.", "In our tests the cohesive energies of 22 transition metals missed by 0.4 eV per atom on average, and a compound carries its elements' errors in proportion.", "The states at the Fermi level are averaged over about 0.1 eV.", "A label such as Mg1 counts that element's sites, in the structure's order.", "The formation energy is relative to hcp Mg, fcc Pd (ferromagnetic in r²SCAN, unlike the real metal; the moments lower that metal by about 10 meV per Pd atom) and fcc Ag.", "Our list of phases has no other structure of this formula, so none was compared."], "structure": {"cell": {"a": 14.188, "b": 4.518, "c": 5.699, "beta": 108.06}, "sites": [["Mg", "4i", 0.1932, 0, 0.2936], ["Mg", "4i", 0.4074, 0, 0.1089], ["Pd", "2a", 0, 0, 0], ["Ag", "2c", 0, 0, 0.5], ["Ag", "4i", 0.2021, 0, 0.8037], ["Ag", "4i", 0.3958, 0, 0.5992]], "relaxed_in": "r²SCAN", "before_relaxation": {"source": "a calculated one from the Alexandria database", "space_group": "C2/m", "cell": {"a": 13.974, "b": 4.643, "c": 5.735, "beta": 106.38}, "sites": [["Mg", "4i", 0.1922, 0, 0.2948], ["Mg", "4i", 0.4075, 0, 0.1113], ["Pd", "2a", 0, 0, 0], ["Ag", "2c", 0, 0, 0.5], ["Ag", "4i", 0.2028, 0, 0.8062], ["Ag", "4i", 0.3952, 0, 0.6013]]}}, "values": {"formation_energy_eV_per_atom": -0.249, "energy_above_hull_meV_per_atom": 32, "cohesive_energy_eV_per_atom": 2.78, "band_gap_eV": 0.0, "states_at_fermi_level_per_eV_per_atom": 0.3, "unenhanced_sommerfeld_coefficient_mJ_per_K2_per_mol_of_atoms": 0.7, "density_g_per_cm3": 7.1, "volume_Å3_per_atom": 17.37, "magnetic_order": "none", "dimensions_of_bonding": 3, "is_polar": false, "nearest_neighbours_Å": {"Mg–Pd": 2.73, "Mg–Ag": 2.75, "Pd–Ag": 2.85}, "neighbours": {"Mg1": "1 Pd at 2.73 Å, 8 Ag (7 at 2.75 to 2.87 and 1 at 3.30 Å) and 4 Mg (2 at 3.22 and 2 at 3.30 Å)", "Mg2": "8 Ag at 2.77 to 3.16 Å, 2 Pd at 2.78 Å and 3 Mg (2 at 3.22 and 1 at 3.24 Å)", "Pd": "6 Mg (2 at 2.73 and 4 at 2.78 Å) and 6 Ag (2 at 2.85 and 4 at 3.23 Å)", "Ag1": "2 Pd at 2.85 Å, 6 Ag at 2.85 Å and 6 Mg (4 at 3.16 and 2 at 3.30 Å)", "Ag2": "7 Mg at 2.83 to 2.89 Å and 6 Ag at 2.85 to 3.30 Å", "Ag3": "6 Mg at 2.75 to 2.86 Å, 5 Ag (2 at 2.85, 2 at 3.21 and 1 at 3.30 Å) and 2 Pd at 3.23 Å"}, "lowest_mixture_of_other_formulas": [{"formula": "Mg3PdAg2", "space_group": "P4/mmm", "share_of_atoms": 0.6, "formation_energy_eV_per_atom": -0.381, "structure_is_from": "Alexandria"}, {"formula": "MgAg3", "space_group": "Cmcm", "share_of_atoms": 0.4, "formation_energy_eV_per_atom": -0.13, "structure_is_by_analogy": true}], "energy_above_that_mixture_meV_per_atom": 32}, "notes_on_the_results": {"notes": ["No lower state came from starting with parallel spins."]}, "run_times": {"relaxation_and_ground_state": ["The learned potential PET-MAD, first guess at the structure, which DFT may not use (10 atoms): 15 s on 4 vCPUs (AMD EPYC).", "r²SCAN single point, 2 runs (10 atoms): 12 s (200 k-points, light settings) and 13 s (60 k-points, spin-polarised) on 4 vCPUs (AMD EPYC).", "r²SCAN single point, 3 runs (10 atoms): from 8 s (200 k-points, spin-polarised, light settings) to 12 s (540 k-points) on 16 vCPUs (AMD EPYC), summing to 28 s.", "r²SCAN relaxation, 2 runs (10 atoms): 17 s (243 k-points, 9 steps) and 26 s (540 k-points, 6 steps) on 16 vCPUs (AMD EPYC).", "r²SCAN single point with band energies (10 atoms, 288 k-points, bands at 372 k-points): 15 s on 16 vCPUs (AMD EPYC).", "Together these used 26 vCPU-minutes."]}}